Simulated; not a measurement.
{"formula": "BaLaScO4", "space_group": "I4mm", "property": "refractive index and optical absorption", "method": {"name": "r²SCAN by independent particles, moved to HSE06's gap, without excitons, local fields, phonons or spin–orbit coupling", "program": "dft", "known_error": "In our tests on 54 crystals with direct gaps over 1.2 eV, it missed the refractive index measured below the gap by 3% on average, while Abbe numbers were about a quarter too high, and absorption near the edge was often only half the measured."}, "notes": ["r²SCAN misplaces the f levels of La, so the transitions from or to them are unreliable.", "Coordinates of k are in the reciprocal axes of the conventional cell.", "The remaining notes are on the crystal's structure and ground state.", "The gap in r²SCAN is typically 20 to 30% too narrow, by our tests."], "structure": {"cell": {"a": 4.08, "c": 12.904}, "sites": [["Ba", "2a", 0, 0, 0], ["La", "2a", 0, 0, 0.2857], ["Sc", "2a", 0, 0, 0.6454], ["O", "2a", 0, 0, 0.4697], ["O", "2a", 0, 0, 0.8097], ["O", "4b", 0, 0.5, 0.1585]], "relaxed_in": "r²SCAN", "starting_structure": "a calculated one from the Alexandria database"}, "values": {"refractive_index_at_long_wavelengths": 2.03, "electronic_permittivity": 4.13, "refractive_index_at_589_nm": 2.07, "refractive_index_at_589_nm_by_polarisation": {"across c": 2.06, "along c": 2.11}, "birefringence_at_long_wavelengths": 0.051, "birefringence_at_589_nm": 0.053, "abbe_number": 36, "onset_of_direct_absorption_at_1_per_μm_eV": 4.96, "onset_above_band_gap_eV": 0.54, "onset_of_direct_absorption_at_10_per_μm_eV": 5.85, "direct_absorption_at_589_nm_per_μm": 0, "efficiency_of_an_ideal_solar_cell_0.5_μm_thick_by_direct_absorption_percent": 0.0}, "ground_state": {"method": "r²SCAN", "program": "dft", "energy_above_hull_meV_per_atom": 47, "magnetic_order": "none"}, "notes_on_the_results": {"notes": ["Every transition is moved up by 1.06 eV, which makes the least direct gap 4.60 eV, as in HSE06. The band gap in HSE06 is 4.42 eV, and without phonons nothing is absorbed between the two.", "The transition across r²SCAN's least direct gap, at the zone-boundary point k = (0, 0, 1), is weak: its Kane energy 2|p|²/m is 0.25 eV, as a mean over polarisations (0.37 across c and 0.00 along c). That is summed over the 2 transitions within about 0.03 eV of the lowest. The first transition at that point whose mean Kane energy is 1 eV or more lies 1.83 eV higher.", "Direct absorption that is under 1 per μm, but can still matter in a thick piece, begins at the least direct gap of 4.60 eV.", "Some polarisation reaches 1 per μm at 4.94 eV, and at 5.32 eV all of them do, a spread of 0.38 eV. By axis, it is first reached at 4.94 eV across c and 5.32 eV along c.", "Up to 12 eV, the mean ε₂, smoothed by 0.1 eV, has peaks of 6.0 at 7.1 eV and 6.7 at 8.9 eV.", "The onsets share the error of HSE06's gap. In our tests on crystals other than halides to which it gave 4 to 6 eV, HSE06 missed 14 measured band gaps by 0.4 eV on average, nearly always too narrow, and 28 edges of absorption by as much, either way."]}, "run_times": {"this_property": ["HSE06 single point with band energies (7 atoms, 75 k-points, bands at 7 k-points): 12 s on 16 vCPUs (AMD EPYC).", "r²SCAN single point with independent-particle optics (7 atoms, 147 k-points, 73 bands, k·p interpolation between the k-points): 29 s on 4 vCPUs (AMD EPYC).", "r²SCAN single point with independent-particle optics (7 atoms, 147 k-points, 1 k-point for the optics, 36 empty bands): 13 s on 4 vCPUs (AMD EPYC).", "Together these used 6.0 vCPU-minutes."]}}